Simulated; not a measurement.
{"formula": "BaNiF4", "space_group": "Cmc2_1", "property": "surface energy and band edges", "of": {"face": "(1 0 0)", "termination": "half a plane of BaNiF4, with BaNiF4 at 2.09 Å beneath it as cut"}, "method": {"name": "r²SCAN+U (U = 2.4 eV on Ni) on a slab", "program": "dft", "known_error": "Magnets with a gap are untested, and on ten faces of other crystals ionisation energies were on average 0.8 eV too low in r²SCAN and 0.4 eV off in HSE06, and up to 1.7 and 1.1 too low. No slab in those tests had a U."}, "notes": ["The slab was started in the crystal's magnetic order, and no other was tried at the face.", "The band edges are the crystal's own, and leave out the face's states in the gap.", "The moments are sizes, for each element's outermost atoms, however deep those lie. Each is within a sphere whose radius is about 0.4 of its atom's shortest bond, so a change in that bond at the face changes the value by that alone.", "The cut leaves half of one plane on each side, and a face that ends in a whole plane can have very different values.", "The cut breaks 14.3 Ba–F (2.62 to 2.84 Å) and 4.8 Ni–F (2.09 Å) bonds per nm², besides 2.4 Ba–F (3.27 Å) contacts, for the two new faces together.", "With a U, the d or f electrons at a face may have several states, and no other was sought.", "The slab is bare and stoichiometric. A learned potential (PET-OMat) chose its cut and starting positions, from which r²SCAN+U relaxed it, with its middle held. A reconstruction may have been missed.", "The remaining notes are on the crystal's structure and ground state.", "In our tests on five chlorides and bromides, the gap in r²SCAN with a U was up to 1.5 eV too narrow. We have tested no fluoride, whose gap may be several eV too narrow.", "r²SCAN+U can choose the wrong magnetic order, or give one to a crystal that really has none."], "values": {"surface_energy_J_per_m2": 0.64, "ionisation_energy_eV": 6.11, "electron_affinity_eV": 1.11, "gap_at_face_eV": 4.28, "empty_surface_states_below_conduction_bottom_eV": 0.71, "tensile_surface_stress_averaged_over_directions_N_per_m": 0.7, "outer_atoms_move_out_from_slab_middle_A": {"Ni": -0.21, "F": {"least": -0.34, "greatest": 0.11}, "Ba": -0.11}, "moment_within_spheres_of_topmost_atoms_μB": {"Ni": 1.7}, "their_moment_within_spheres_in_the_crystal_μB": {"Ni": 1.73}}, "structure": {"cell": {"a": 4.171, "b": 14.468, "c": 5.801}, "sites": [["Ba", "4a", 0, 0.1453, 0], ["Ni", "4a", 0, 0.4117, 0.0376], ["F", "4a", 0, 0.0803, 0.542], ["F", "4a", 0, 0.3014, 0.2375], ["F", "4a", 0, 0.3318, 0.7663], ["F", "4a", 0, 0.4739, 0.3517]], "relaxed_in": "r²SCAN+U (U = 2.4 eV on Ni)", "starting_structure": "a measured one from the Crystallography Open Database", "slab": {"atoms": 192, "thickness_A": 16.7, "surface_cell": {"a": 5.8, "b": 28.94, "gamma": 90.0}}}, "ground_state": {"method": "r²SCAN+U", "program": "dft", "energy_above_hull_meV_per_atom": 2, "magnetic_order": "antiferromagnetic"}, "notes_on_the_results": {"notes": ["A calculation of the band edges in HSE06 failed.", "Another cut of this face gives 0.58 J/m²."]}, "run_times": {"this_property": ["The learned potential PET-OMat, first guess at the structure, which DFT may not use (24 atoms): 9 s on 4 vCPUs (AMD EPYC).", "The learned potential PET-OMat, screening and relaxations of candidate slabs, 5 runs: from 12 s (at most 96 atoms) to 4.6 min (at most 96 atoms, 11 faces) on 16 vCPUs (AMD EPYC), summing to 11 min.", "r²SCAN+U relaxation in a fixed cell, 10 runs (spin-polarised, cell with vacuum): from 45 s (48 atoms, 6 k-points, 5 steps) to 12 min (192 atoms, 3 k-points, 7 steps) on 16 vCPUs, summing to 46 min.", "r²SCAN+U single point, 18 runs (spin-polarised): from 17 s (24 atoms, 36 k-points) to 8.3 min (192 atoms, 4 k-points, cell with vacuum) on 16 vCPUs (AMD EPYC), summing to 36 min.", "r²SCAN+U single point with band energies, 5 runs (spin-polarised, cell with vacuum): from 4.3 min (72 atoms, 12 k-points, bands at 22 k-points) to 26 min (192 atoms, 4 k-points, bands at 13 k-points) on 16 vCPUs (AMD EPYC), summing to 62 min.", "r²SCAN+U single point with band energies, 2 runs (24 atoms, bands at 1 k-point, spin-polarised): 29 s (18 k-points) and 33 s (24 k-points) on 4 vCPUs (AMD EPYC).", "HSE06 single point with band energies (24 atoms, 18 k-points, bands at 3 k-points, spin-polarised): 62 s on 16 vCPUs (AMD EPYC).", "HSE06 single point, 3 runs (48 atoms, 6 k-points, spin-polarised, cell with vacuum): 47 to 54 min each on 16 vCPUs (AMD EPYC), summing to 2.5 h.", "HSE06 single point, out of memory, 2 runs (120 atoms, 3 k-points, spin-polarised, cell with vacuum): 15 to 22 s each on 16 vCPUs (AMD EPYC).", "Together these used 82 vCPU-hours.", "These runs were for 5 cuts of its faces together."]}}